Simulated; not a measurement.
{"formula": "Sn3TeSe8", "space_group": "R-3m", "property": "relaxed structure and formation energy", "method": {"name": "r²SCAN+rVV10", "program": "dft", "known_error": "On layered crystals in our tests, it missed measured formation enthalpies by 0.08 eV per atom and volumes by 1.9% on average. Its competing phases and elements may have used any of our builds. Put on one zero, their energies agreed within 0.13 meV per atom in nine of ten, but about one magnetic run in fifty ended in another state."}, "notes": ["The values with spin–orbit coupling rest on a further run, with no atom moved. All the others leave it out.", "The hull is built from a list of measured and predicted phases of these elements, in the same method. Most of those were relaxed by a learned potential and then loosely by DFT, which in a few left the potential's cell as it was.", "A label such as Se1 counts that element's sites, in the structure's order.", "The formation energy is relative to grey Sn, trigonal Te and trigonal Se."], "caution": "Some of these results are doubtful; see the notes after them.", "structure": {"cell": {"a": 7.705, "c": 18.905}, "sites": [["Sn", "9d", 0.5, 0, 0.5], ["Te", "3b", 0, 0, 0.5], ["Se", "6c", 0, 0, 0.2492], ["Se", "18h", 0.1618, 0.8382, 0.0815]], "relaxed_in": "r²SCAN+rVV10", "before_relaxation": {"source": "a calculated one from the Alexandria database", "space_group": "C2/m", "cell": {"a": 13.494, "b": 7.798, "c": 8.398, "beta": 123.33}, "sites": [["Sn", "2a", 0, 0, 0], ["Sn", "4e", 0.25, 0.25, 0], ["Te", "2b", 0, 0.5, 0], ["Se", "4i", 0.2437, 0, 0.2254], ["Se", "4i", 0.2493, 0, 0.7684], ["Se", "8j", 0.0066, 0.2429, 0.7685]]}}, "values": {"formation_energy_eV_per_atom": -0.322, "energy_above_hull_meV_per_atom": 14, "cohesive_energy_eV_per_atom": 3.2, "band_gap_eV": 0.0, "states_at_fermi_level_per_eV_per_atom": 0.05, "unenhanced_sommerfeld_coefficient_mJ_per_K2_per_mol_of_atoms": 0.11, "density_g_per_cm3": 5.72, "volume_Å3_per_atom": 27.0, "magnetic_order": "none", "formation_energy_with_spin_orbit_eV_per_atom": -0.315, "band_gap_with_spin_orbit_eV": 0.0, "states_at_fermi_level_with_spin_orbit_per_eV_per_atom": 0.05, "dimensions_of_bonding": 2, "is_polar": false, "nearest_neighbours_Å": {"Sn–Se": 2.72, "Te–Se": 2.8}, "neighbours": {"Sn": "6 Se at 2.72 Å [SnSe₆ octahedron, angles 87 to 93°]", "Te": "6 Se at 2.80 Å [TeSe₆ octahedron]", "Se1": "3 Sn at 2.72 Å", "Se2": "2 Sn at 2.72 Å and 1 Te at 2.80 Å"}, "shortest_distances_of_other_pairs_Å": {"Sn–Sn": 3.85}, "lowest_mixture_of_other_formulas": [{"formula": "SnSe2", "space_group": "P-3m1", "share_of_atoms": 0.75, "formation_energy_eV_per_atom": -0.443, "structure_is_from": "the Materials Project"}, {"formula": "TeSe2", "space_group": "C2", "share_of_atoms": 0.25, "formation_energy_eV_per_atom": -0.014, "structure_is_from": "the Materials Project"}], "energy_above_that_mixture_meV_per_atom": 14}, "notes_on_the_results": {"notes": ["DFT reaches this structure both by itself and after a learned potential has taken the relaxation's first steps. No distortion of lower symmetry was looked for, except any that an order of spins or orbitals brings, so the crystal may be unstable against one.", "The states at the Fermi level are averaged over about 0.1 eV. Its bands overlap so little that this average may be what gives it most of them, so they and the Sommerfeld coefficient are only rough.", "The crystal's relaxation began in space group C2/m with 12 atoms in the primitive cell, and ended within 0.03 Å of the higher symmetry of space group R-3m.", "Through its 6 Se, Sn shares edges with 4 Sn and 2 Te. Through its 6 Se, Te shares edges with 6 Sn.", "The strongest bonds, judged by their lengths, form layers, and the shortest contact between those is Se–Se at 3.76 Å.", "No other structure of this formula was found to lie lower.", "No moments survive from a start with parallel spins.", "Any gap is under 0.05 eV, as the valence and conduction bands touch or nearly do.", "With spin–orbit coupling it has no gap, as the valence and conduction bands touch. Without it there is none, as they touch.", "Its bands, in r²SCAN+rVV10, touch or overlap only slightly, and that functional can close a real gap."]}, "run_times": {"relaxation_and_ground_state": ["The learned potential PET-MAD, first guess at the structure, which DFT may not use (12 atoms): 11 s on 4 vCPUs (AMD EPYC).", "r²SCAN+rVV10 single point, 2 runs (12 atoms, 3×3×3 k-mesh, spin-polarised): 16 to 17 s each on 4 vCPUs (AMD EPYC).", "r²SCAN+rVV10 single point, 2 runs (12 atoms, 5×5×5 k-mesh, light settings): 8 s and 11 s (spin-polarised) on 16 vCPUs (AMD EPYC).", "r²SCAN+rVV10 relaxation, 6 runs (12 atoms): from 8 s (3×3×3 k-mesh, 6 steps) to 40 s (60 k-points, 8 steps) on 16 vCPUs, summing to 1.8 min.", "r²SCAN+rVV10 single point with band energies, 3 runs (12 atoms, 5×5×5 k-mesh): from 9 s (bands at 35 k-points) to 20 s (bands at 240 k-points) on 16 vCPUs (AMD EPYC), summing to 40 s.", "r²SCAN+rVV10 single point with density of states (12 atoms, 4×4×4 k-mesh, 8×8×8 k-mesh for the density of states): 20 s on 16 vCPUs (AMD EPYC).", "r²SCAN+rVV10+SOC single point with density of states (12 atoms, 4×4×4 k-mesh, 8×8×8 k-mesh for the density of states): 4.4 min on 16 vCPUs (AMD EPYC).", "r²SCAN+rVV10+SOC single point with band energies (12 atoms, 4×4×4 k-mesh, bands at 13 k-points): 22 s on 16 vCPUs (AMD EPYC).", "Together these used 2.2 vCPU-hours."]}}